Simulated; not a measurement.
{"formula": "Ba5Mg4In", "space_group": "P4/mmm", "property": "plasma frequency and Fermi velocity", "method": {"name": "r²SCAN", "program": "The DFT code and BoltzTraP2 26.3.1", "known_error": "In our tests on 28 metals, its plasma frequencies missed the measured ones by 13% in the median and were mostly too high, most of all in the magnets Fe and FeSn, at 1.7 and 2.6 times the measured."}, "notes": ["BoltzTraP2 interpolated the bands from 144 irreducible k-points. The sums over the Fermi surface are at 300 K, without spin–orbit coupling. The plasma frequency is Drude's, unscreened. All electrons are taken to have one mean free path λ, which isn't calculated. Correlations that make electrons heavier are left out."], "structure": {"cell": {"a": 4.342, "c": 21.883}, "sites": [["Ba", "1a", 0, 0, 0], ["Ba", "2g", 0, 0, 0.203], ["Ba", "2g", 0, 0, 0.4072], ["Mg", "2h", 0.5, 0.5, 0.1006], ["Mg", "2h", 0.5, 0.5, 0.3037], ["In", "1d", 0.5, 0.5, 0.5]], "relaxed_in": "r²SCAN", "starting_structure": "a calculated one from the Alexandria database"}, "values": {"plasma_frequency_eV": 3.18, "rms_fermi_velocity_1e5_m_per_s": 4.57, "resistivity_times_mean_free_path_1e-16_ohm_m2": 23.5, "lowest_plasma_frequency_eV": 2.55, "highest_plasma_frequency_eV": 3.45, "resistivity_times_mean_free_path_along_best_axis_1e-16_ohm_m2": 19.8, "resistivity_times_mean_free_path_along_worst_axis_1e-16_ohm_m2": 37.9}, "ground_state": {"method": "r²SCAN", "program": "dft", "energy_above_hull_meV_per_atom": 49, "magnetic_order": "none"}, "notes_on_the_results": {"notes": ["The plasma frequency is 3.45 eV in the ab plane and 2.55 along c, with a root mean square of 3.18. On their own k-mesh, these sums have 0.76 states per eV and atom at the Fermi level.", "The resistivity times λ is 19.8 × 10⁻¹⁶ Ω m² in the ab plane and 37.9 along c, with a harmonic mean of 23.5."]}, "run_times": {"this_property": ["r²SCAN single point with band energies, 5 runs (10 atoms, 128 k-points): from 8 s (bands at 40 k-points) to 24 s (bands at 320 k-points) on 16 vCPUs (AMD EPYC), summing to 74 s.", "BoltzTraP2, band interpolation and Boltzmann transport, 3 runs (10 atoms): from 3 s (11 bands, 40 irreducible k-points) to 3 s (10 bands, 144 irreducible k-points) on 4 vCPUs (Intel Xeon), summing to 9 s.", "Together these used 20 vCPU-minutes."]}}